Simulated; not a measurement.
{"subject": "Segregation of H as an interstitial to the coincidence interface of IrAl(110) with Ta-terminated WC-type TaN(0001)", "series": ["Guests as interstitials at the coincidence interface of IrAl(110) with Ta-terminated WC-type TaN(0001), in which the guest changes", "H as an interstitial at the interfaces of IrAl (CsCl type), in which the other material or the faces that meet changes"], "method": "Plane-wave PAW r²SCAN, at a cutoff of 570 eV, with no spin–orbit coupling, zero-point energy or entropy. The periodic cell has 220 sites and one guest for every 1.14 nm² of the interface, 9.9 Å from its images. Its size is fixed, and its second interface, whose atoms are held, is 13.0 Å away across the IrAl. The learned potential PET-MAD proposed forms at the interface from 66 starts. r²SCAN relaxed 12 of those forms, mostly the likeliest to be lowest. The perfect crystal, in a cell of 128 sites, was searched likewise. Throughout, the perfect crystal included, the guest is an added atom. It may prefer another sort of site, which isn't compared here. A guest beside a vacancy wasn't tried, and a large one may lie lower there. Nor was it tried on the sites of the TaN or inside that, where it may lie lower. Relaxations ran to 0.015 eV/Å, looser than the program's default, on 4 k-points with a Gaussian smearing of 0.25 eV. Each energy is a single point on 21 k-points, at a smearing of 0.15 eV, with a search for lower electronic states, extrapolated to no smearing. In those the program solves a few k-points and interpolates to the rest, which isn't its default, and the search's trials take a coarser mesh. The other cells' meshes are about as dense. The other methods are such single points on r²SCAN's lowest structures, scaled to their own volume of IrAl: PBEsol (480 eV, lengths × 0.9984) and RPBE (480 eV, lengths × 1.0128). Neighbours are an element's atoms up to 1.25 times as far as its nearest. A segregation energy is a form's energy less that of the guest's lowest form in the perfect crystal, so a negative one means that the interface binds it. Whether the guest would dissolve or precipitate isn't tested.", "known_errors": "In our tests on 6 cases at interfaces, twice the area moved the lowest segregation energy by 0.04 eV on average (8% of the mean size, and at most 0.11 eV), and the change in the work of separation by 0.07 eV on average (8% of the mean size, and at most 0.18 eV). Harder searches on other potentials found a form over 0.05 eV lower, in the bulk or at the interface, in none of 20 random cases, and on the faces in 4 of 20. None of those tests had a compound wire or SiO2. An added guest in a conducting compound has many forms. Perfect IrAl is barely stable against vacancies, and in r²SCAN slightly unstable. ", "lab_check": "Too few measurements could be compared to pass or fail our segregation energies at interfaces. Against the only one, a loosely measured enthalpy at Al's interface with Al₂O₃, r²SCAN bound the guest too weakly, by 57% of the measured size.", "clean_interface": {"method": "r²SCAN", "surface_cells_of_wire_and_partner": [9, 16], "angle_between_their_shortest_lattice_vectors_deg": 5.9, "wire_strain_percent": 0, "partner_principal_strains_percent": [-0.4, -4.2], "wire_thickness_A": 13.0, "partner_thickness_A": 11.1, "wire_atoms_in_a_full_layer": 18, "wire_atoms_added_at_the_interface": 0, "wires_outer_layers": [{"atoms": 18, "spacing_from_the_partners_first_layer_A": 2.38}], "pairs_across_the_interface": {"Al-N": {"shortest_A": 3.87}, "Al-Ta": {"shortest_A": 2.74, "within_3.49_A": {"pairs_per_nm2": 24.5, "mean_A": 2.96}}, "Ir-N": {"shortest_A": 3.82}, "Ir-Ta": {"shortest_A": 2.73, "within_3.73_A": {"pairs_per_nm2": 27.2, "mean_A": 3.01}}}, "work_of_separation_J_m2": 4.76, "work_of_parting_one_layer_within_the_wire_J_m2": 3.9, "found_by": "learned potentials' searches over translations and the number of the wire's formula units, with the lowest forms relaxed in r²SCAN. The orientation and termination were chosen, and the interface was kept sharp."}, "in_the_perfect_crystal": [{"form": "interstitial", "r²SCAN": {"nearest_site_of_the_clean_cell_A": 1.5, "guest_to_neighbours_A": {"Ir": [1.67, 1.67], "Al": [2.14, 2.14, 2.14, 2.14]}, "guest_Voronoi_volume_A3": 7.6, "largest_move_of_the_host_A": 0.17, "guest_Bader_charge_e": -0.31}}], "at_the_interface": [{"form": "interstitial, 0.5 Å from the plane, towards the TaN", "such_places_per_nm2": 0.88, "r²SCAN": {"nearest_site_of_the_clean_cell_A": 1.79, "guest_to_neighbours_A": {"Ta": [1.86, 1.86, 1.92], "Al": [1.95], "Ir": [2.56, 3.02]}, "guest_Voronoi_volume_A3": 9.1, "largest_move_of_the_host_A": 0.09, "guest_Bader_charge_e": -0.82, "segregation_energy_eV": -1.64}}, {"form": "interstitial, 0.5 Å from the plane, towards the TaN", "such_places_per_nm2": 0.88, "r²SCAN": {"nearest_site_of_the_clean_cell_A": 1.79, "guest_to_neighbours_A": {"Ta": [1.82, 1.83, 1.91], "Al": [2.03], "Ir": [2.49, 2.52]}, "guest_Voronoi_volume_A3": 8.7, "largest_move_of_the_host_A": 0.08, "guest_Bader_charge_e": -0.76, "segregation_energy_eV": -1.59}}, {"form": "interstitial, 0.6 Å from the plane, towards the TaN", "such_places_per_nm2": 0.88, "r²SCAN": {"nearest_site_of_the_clean_cell_A": 1.78, "guest_to_neighbours_A": {"Ta": [1.82, 1.83, 1.88], "Al": [2.18], "Ir": [2.36, 2.52]}, "guest_Voronoi_volume_A3": 8.7, "largest_move_of_the_host_A": 0.06, "guest_Bader_charge_e": -0.7, "segregation_energy_eV": -1.59}}, {"form": "interstitial, 0.5 Å from the plane, towards the TaN", "such_places_per_nm2": 0.88, "r²SCAN": {"nearest_site_of_the_clean_cell_A": 1.79, "guest_to_neighbours_A": {"Ta": [1.82, 1.82, 1.93], "Al": [1.92]}, "guest_Voronoi_volume_A3": 8.8, "largest_move_of_the_host_A": 0.11, "guest_Bader_charge_e": -0.81, "segregation_energy_eV": -1.57}}, {"form": "interstitial, 0.4 Å from the plane, towards the TaN", "such_places_per_nm2": 0.88, "r²SCAN": {"nearest_site_of_the_clean_cell_A": 1.79, "guest_to_neighbours_A": {"Ta": [1.87, 1.88, 1.9], "Al": [2.04], "Ir": [2.36]}, "guest_Voronoi_volume_A3": 9.0, "largest_move_of_the_host_A": 0.09, "guest_Bader_charge_e": -0.82, "segregation_energy_eV": -1.55}}, {"form": "interstitial, 0.6 Å from the plane, towards the TaN", "such_places_per_nm2": 0.88, "r²SCAN": {"nearest_site_of_the_clean_cell_A": 1.78, "guest_to_neighbours_A": {"Ta": [1.82, 1.84, 1.86], "Ir": [2.23, 2.56], "Al": [2.33]}, "guest_Voronoi_volume_A3": 8.8, "largest_move_of_the_host_A": 0.07, "guest_Bader_charge_e": -0.6, "segregation_energy_eV": -1.55}}], "lowest_form": {"segregation_energy_eV": {"r²SCAN": -1.64, "PBEsol": -1.51, "RPBE": -1.42}, "agreement": "The methods agree on the sign. In r²SCAN, PBEsol and RPBE the interface binds the guest. They span 0.22 eV, or 13% of the largest."}, "cohesion": {"method": "The cell is parted between its two materials by 13 Å of vacuum, with a dipole correction, and relaxed. The change in the work of separation is the guest's energy on the faces less that in its lowest form at the interface (Rice and Wang's measure), so a positive one strengthens it and a negative one embrittles it. This is ideal brittle parting, with no plasticity, and it matters only as far as the guest gathers there. r²SCAN relaxed 4 of the potential's forms on the faces. The two materials stay joined at the cell's second interface.", "lab_check": "This sort missed its lab check, of the sign of a guest's effect on adhesion. With the guest in the lowest form that counted on either face, r²SCAN (in some cases r²SCAN+rVV10) had the right sign in 12 of 13 cases where it lowers a measured adhesion, and in 6 of 11 where it raises one (3 of 11 before we found values on oxides' faces unsound, and stopped counting them). With the guest kept on the wire's face those were 9 of 13 and 9 of 11. Most of the measurements are loose, and a bare face can be far more reactive than a real one.", "doubts": ["Some of these results are doubtful; see the notes after them."], "with_the_guest_on_the_face_of_the_wire": {"form": "added, 1.4 Å beyond the outermost plane of the face of IrAl", "r²SCAN": {"guest_to_neighbours_A": {"Ir": [1.61]}, "largest_move_of_the_host_A": 0.07, "guest_Bader_charge_e": -0.11, "change_in_work_function_eV": -0.04, "segregation_energy_eV": -2.45}, "change_in_work_of_separation_eV_per_guest": {"r²SCAN": -0.81, "PBEsol": -0.74, "RPBE": -0.76}, "at_this_coverage": {"r²SCAN": {"J_m2": -0.11, "percent_of_the_clean_work": -2.4}}, "agreement": "The methods agree on the sign. In r²SCAN, PBEsol and RPBE it lowers the work of this parting, which isn't the easiest. They span 0.07 eV, or 9% of the largest."}, "with_the_guest_on_the_face_of_the_other_material": {"form": "added, 1.1 Å beyond the outermost plane of the face of TaN", "r²SCAN": {"guest_to_neighbours_A": {"Ta": [1.99, 1.99, 1.99]}, "largest_move_of_the_host_A": 0.02, "guest_Bader_charge_e": -0.64, "change_in_work_function_eV": -0.02, "segregation_energy_eV": -3.16}, "change_in_work_of_separation_eV_per_guest": {"r²SCAN": -1.52, "PBEsol": -1.38, "RPBE": -1.42}, "at_this_coverage": {"r²SCAN": {"J_m2": -0.21, "percent_of_the_clean_work": -4.5}}, "agreement": "The methods agree on the sign. In r²SCAN, PBEsol and RPBE it lowers the work of separation of the interface. They span 0.14 eV, or 9% of the largest."}, "notes_on_the_results": {"doubts": ["In r²SCAN, on the faces, the cell without the guest is magnetic, which may be an artefact.", "The clean IrAl parts more easily within itself, so this isn't where the joint would break, and its own atoms may also gain by staying on the other face."]}}, "structure": {"about": "The lowest form at the interface, relaxed in r²SCAN, in Å, from the guest outwards. The interface is normal to z.", "cell": [[8.981, 4.234, 0.0], [-8.981, 8.467, 0.0], [-0.547, 1.34, 24.128]], "atoms": "H 0.00 0.00 0.00; Ta -0.27 -1.68 0.75; Ta -1.29 1.10 0.76; Ta 1.53 0.85 0.78; Al -0.91 -0.27 -1.70; Ir 0.57 1.92 -1.59; N 1.26 -0.86 2.20; Al 2.18 -0.27 -1.65; N -1.52 -0.58 2.23; N 0.18 1.82 2.23; Ir 0.73 -2.38 -1.72; Ta 2.49 -1.92 0.70; Ta -2.98 -1.31 0.77; Ir -2.41 1.92 -1.60; Ta 0.42 3.48 0.77; Ir -2.32 -2.40 -1.64; Ir 0.65 -0.25 -3.78; N -0.45 -3.27 2.22; Ta -0.22 -1.57 3.66; N -2.63 2.07 2.20; N 2.97 1.55 2.24; Ta 1.47 0.82 3.67; Ta -1.34 1.08 3.67; Al -3.91 -0.23 -1.62; Al -0.86 1.87 -3.72; Ir 3.57 1.86 -1.57; Ta 4.24 0.55 0.76; Ta -4.09 1.34 0.73; Ta 0.83 -4.26 0.73; Al -0.88 4.03 -1.63; Ir -2.37 -0.25 -3.78; Al -0.83 -2.37 -3.76; Ta -2.43 3.74 0.74; Ta -1.98 -4.01 0.75; Ta 3.23 3.23 0.79; Al 2.13 1.86 -3.70; Ir 3.73 -2.36 -1.70; N 4.05 -1.14 2.17; N 2.37 -3.52 2.20; Al 2.09 4.03 -1.61; Al -0.75 -4.46 -1.67; Ta 2.58 -1.84 3.64; N -4.31 -0.31 2.25; N -3.23 -2.97 2.23; Ta -3.02 -1.30 3.67; Al 2.18 -2.36 -3.79; N -0.96 4.44 2.22; Ta 0.35 3.46 3.67; N 1.87 4.18 2.24; Al 2.20 -4.44 -1.65; Ir 3.66 -0.25 -3.80; N 1.28 -0.86 5.10; N -1.53 -0.59 5.12; N 0.15 1.79 5.13; Al 5.22 -0.27 -1.68; Ir 0.64 4.00 -3.79; Ta 4.27 0.54 3.66; Ta 0.89 -4.23 3.64; Al -3.85 1.87 -3.74; Ta -4.14 1.35 3.66; Ta -1.92 -3.96 3.65; Ta -2.47 3.72 3.65; Ta 5.31 -2.18 0.69; Al -3.83 4.02 -1.64; Ta 3.16 3.20 3.68; Al -3.85 -2.37 -3.70; Ta 3.69 -4.49 0.73; Ir -5.37 1.94 -1.63; Al -0.84 -0.25 -5.87; Ir 0.68 -4.48 -3.85; Ir -2.34 4.00 -3.82; N -0.41 -3.24 5.10; N 2.96 1.53 5.12; N -2.66 2.05 5.12; Ir 0.65 1.87 -5.87; Al 2.15 -0.25 -5.88; N -5.45 2.31 2.20; Ir 0.66 -2.36 -5.91; N -3.79 4.70 2.21; Ir -5.35 -0.25 -3.76; Ir -2.34 1.87 -5.88; N 4.08 -1.12 5.09; N 2.39 -3.51 5.10; N -4.34 -0.32 5.13; N -3.22 -2.97 5.11; Ta -0.21 -1.56 6.56; Ir -2.34 -2.37 -5.88; Ta 1.47 0.81 6.58; Ta -1.35 1.08 6.58; Ta 5.38 -2.11 3.64; Al 5.17 -2.36 -3.80; N -0.98 4.43 5.12; N 1.83 4.17 5.13; Ir 3.66 -4.47 -3.85; Al -3.85 -0.25 -5.87; Ta -6.93 1.58 0.72; Ta -0.79 6.10 3.65; Ir 3.65 1.87 -5.87; Al -0.84 3.99 -5.90; Ta 2.59 -1.83 6.54; Ir 6.71 -2.33 -1.66; N 6.86 -1.42 2.18; Ta -3.02 -1.30 6.58; Ir 3.65 -2.36 -5.93; Al 2.15 3.98 -5.88; Ta 0.33 3.45 6.58; Al -0.83 -4.48 -5.92; Ta -5.28 3.98 3.64; Ir 6.66 -0.26 -3.82; Al 2.16 -4.48 -5.93; N -5.47 2.31 5.12; Al 5.15 -0.25 -5.90; Ta 0.90 -4.22 6.56; Ta 4.28 0.55 6.57; Ta -1.90 -3.95 6.56; N -3.78 4.69 5.10; Ta -4.16 1.34 6.58; Ta -2.48 3.72 6.57; Ta 3.14 3.19 6.59; Ir 0.66 -0.25 -7.99; Al -6.82 1.88 -3.77; Ta -6.95 1.61 3.66; Al -3.83 3.99 -5.92; N 1.31 -0.85 7.99; N -1.51 -0.59 8.00; Ir -5.33 1.86 -5.90; N 0.14 1.77 8.04; Al -0.83 1.87 -7.99; Ir -2.33 -0.25 -7.98; Al -0.84 -2.37 -8.01; Al 2.16 1.87 -7.98; Ta 8.18 -2.43 0.71; N -0.39 -3.21 8.00; Al 2.15 -2.37 -8.03; N 6.88 -1.39 5.10; Ir -8.31 1.93 -1.65; N 2.97 1.52 8.03; N -2.68 2.03 8.05; Ta 5.39 -2.10 6.55; Ir 3.65 -0.25 -8.01; N -8.28 2.55 2.19; Ir 0.66 3.99 -8.00; Ta -0.79 6.10 6.56; N 2.41 -3.48 7.99; N 4.11 -1.10 7.98; Al -3.83 1.87 -8.01; N -3.19 -2.96 8.02; N -4.35 -0.33 8.02; Al -3.83 -2.37 -7.99; N -1.00 4.42 8.01; N 1.81 4.16 8.02; Ir 6.65 -2.36 -5.93; Ir 0.65 -4.48 -8.04; Ir -2.34 3.98 -8.03; Al 8.16 -2.35 -3.79; Ta -5.28 3.98 6.56; Ta -0.14 -1.54 9.45; Ir -5.33 -0.25 -7.98; Ta 1.50 0.78 9.51; Ta -1.36 1.02 9.52; Ta -6.97 1.60 6.58; Al 5.14 -2.37 -8.05; Ir 3.65 -4.48 -8.04; Ta 2.67 -1.81 9.43; N -5.49 2.30 8.04; Ta -2.99 -1.28 9.48; N -3.79 4.70 8.00; N -8.27 2.58 5.11; Ta 0.28 3.42 9.49; Al -0.82 -0.24 -10.12; Ir 0.68 1.86 -10.06; Al 2.16 -0.24 -10.14; Ir -8.32 1.87 -5.92; Ta 0.92 -4.20 9.47; Ir 0.64 -2.36 -10.12; Ir 6.64 -0.25 -8.03; Ta -1.85 -3.93 9.47; Ta 4.33 0.55 9.49; Ta -2.53 3.68 9.48; Ta 3.13 3.19 9.49; Ta -4.23 1.26 9.53; Ir -2.32 1.85 -10.08; Ir -2.34 -2.35 -10.09; N 6.90 -1.37 7.99; Al -6.83 1.87 -8.03; Al -3.81 -0.25 -10.11; Ir 3.66 1.88 -10.06; Al -0.83 3.98 -10.16; Ir 3.63 -2.37 -10.15; Ta 5.44 -2.10 9.45; Al -0.87 -4.49 -10.19; Ta -0.81 6.06 9.48; Al 2.13 -4.49 -10.21; Al 5.13 -0.25 -10.16; Ta -5.31 3.98 9.47; Ir -5.32 1.86 -10.11; Al 8.14 -2.37 -8.04; N -8.28 2.58 8.01; Ir 0.12 1.14 11.87; Ta -7.05 1.53 9.52; Al 1.54 -1.00 11.84; Al -1.43 -1.00 11.86; Ir 0.65 -6.60 -10.13; Al -6.81 -0.25 -10.12; Ir 0.01 -3.12 11.80; Ir -2.83 1.12 11.88; Al 5.13 -4.49 -10.21; Ir 3.06 1.16 11.85; Ir 6.62 -2.37 -10.15; Al -1.30 3.22 11.90; Al 1.65 3.24 11.88; Ir -2.96 -3.10 11.82; Ir 3.03 -3.17 11.79; Al -4.39 -1.00 11.87; Al 4.53 -1.02 11.84; Ir 0.18 5.30 11.93; Al -4.30 3.18 11.91; Ir -5.80 1.09 11.91; Ir -2.87 5.28 11.86; Al 7.57 -1.05 11.85; Al -7.35 3.16 11.87"}, "run_times": ["relaxations with the learned potential PET-MAD, which propose the guest's sites, 4 runs (128 to 220 atoms): 123 to 598 s each on 16 vCPUs (AMD EPYC).", "r²SCAN relaxation, 2 runs (128 to 129 atoms): 139 to 160 s each on 8 vCPUs (AMD EPYC, Intel Xeon).", "r²SCAN single point, with a search for lower electronic states, in the DFT code, 2 runs (128 to 220 atoms): 34 to 899 s each on one H200.", "r²SCAN single point, with a search for lower electronic states, in the DFT code (129 atoms): 370 s on 16 vCPUs (AMD EPYC).", "PBEsol stresses of the perfect crystal, for its lattice, in the DFT code (2 atoms): 8 s on 16 vCPUs (AMD EPYC).", "PBEsol single point, with a search for lower electronic states, in the DFT code, 2 runs (128 to 129 atoms): 137 to 142 s each on 16 vCPUs (AMD EPYC, Intel Xeon).", "RPBE stresses of the perfect crystal, for its lattice, in the DFT code (2 atoms): 8 s on 16 vCPUs (AMD EPYC).", "RPBE single point, with a search for lower electronic states, in the DFT code, 2 runs (128 to 129 atoms): 97 to 145 s each on 16 vCPUs (AMD EPYC, Intel Xeon).", "r²SCAN relaxation, 2 runs (220 atoms): 25 s each on one H200.", "r²SCAN relaxation, 13 runs (220 to 221 atoms): 423 to 2,276 s each on 16 vCPUs (AMD EPYC, Intel Xeon).", "r²SCAN single point, with a search for lower electronic states, in the DFT code (220 atoms): 1,474 s on 32 vCPUs (AMD EPYC).", "r²SCAN single point, with a search for lower electronic states, in the DFT code, 9 runs (221 atoms): 72 to 985 s each on one H100.", "PBEsol single point, with a search for lower electronic states, in the DFT code, 3 runs (221 atoms): 40 to 77 s each on one H100.", "PBEsol single point, with a search for lower electronic states, in the DFT code, 2 runs (220 atoms): 41 to 67 s each on one H200.", "RPBE single point, with a search for lower electronic states, in the DFT code, 3 runs (221 atoms): 40 to 96 s each on one H100.", "RPBE single point, with a search for lower electronic states, in the DFT code, 2 runs (220 atoms): 46 to 72 s each on one H200.", "r²SCAN relaxation, 5 runs (220 to 221 atoms): 24 to 47 s each on one H100."]}